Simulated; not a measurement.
{"material": "RhSn₂ on ZnTe(110)", "family": "metallic compounds on III–V and II–VI semiconductors", "design": {"semiconductor": "ZnTe", "face": "(110)", "contact": "RhSn2"}, "name": "RhSn₂ on ZnTe(110)", "semiconductor": "ZnTe", "semiconductor_face": "(110)", "contact": "RhSn2", "contact_structure": "relaxed from COD 1523795", "contact_space_group": "I4/mcm", "spin": "none, so any magnetic order is left out", "terminating_element": null, "segregated_element": null, "method": "Periodic cells of alternating semiconductor and contact, each with two interfaces and its own orientation of the contact, which takes the strain. The learned potential PET-MAD chose each cell's endings and arrangement. Our DFT code then relaxed all but the semiconductor's middle in r²SCAN (PAW, 480 eV). A barrier joins r²SCAN's Fermi level to the bulk's HSE06 band edges through the electrostatic potential in that middle, with spin–orbit coupling in the valence edge. It and the interface energy are means of the cell's two interfaces. The interface energy is against the bulk semiconductor and the strained contact, whose strain energy is the learned potential's, at the chemical potentials given, which are in the middle of any range that is left free, and against the pure element for any added atoms. That with no reservoir has each cell at the potentials that favour it least, of those that the two crystals allow. A relaxation has settled once its forces are under 0.12 eV/Å and the next step promises under 0.03 eV, or once they are under 0.35 eV/Å and two steps have gained under 0.03 eV.", "check_against_measurements": {"summary": "This method failed its comparison with measurements on such contacts. Against 47 published barriers of cleanly laid contacts on III–V crystals, nearly all pure metals and two on an antimony-covered face, it was 0.30 eV off (root mean square), and 0.19 eV too low on average. The difference between two contacts on one crystal was 0.22 eV off, which is worse than the 0.17 eV of predicting none, though the difference between two semiconductors under one metal did beat that. These compounds, the ordered alloys and interface energies are unchecked. So these values are this method's, and aren't known to be a real contact's.", "properties": {}}, "notes": ["every interface is clean and at 0 K; the search lets the outer 3 to 4 Å of each crystal mix, which for a reactive metal can take up most or all of the contact, as that may be only 11 Å thick", "the search is short and can miss the lowest arrangement, and the barriers have no image lowering or band bending", "the k-mesh is shifted to leave out the zone's centre, so states at a band's very edge aren't sampled; a negative barrier means that the Fermi level lies in the band, and its size is rough", "VASP supplied the band edges' small steps from the k-mesh to the true extrema, and the spin–orbit shift", "the comparison with measurements above has no II–VI crystal; in a separate one, electron barriers on ZnS, ZnTe and CdTe were nearly 0.4 eV too low"], "caution": "Some of these results are doubtful; see the notes after them.", "electron_barrier_eV": 1.21, "hole_barrier_eV": 0.75, "hse06_band_gap_eV": 1.96, "interface_energy_J_per_m2": 0.84, "interface_energy_with_no_reservoir_J_per_m2": 1.09, "values_are": "means over the cells", "cells_without_a_result": 0, "barrier_standard_error_eV": 0.07, "barrier_standard_error_is": "from these cells' scatter", "chemical_potentials_against_the_elements_eV": {"Zn": -0.57, "Te": -0.57, "Rh": -0.66, "Sn": -0.33}, "cells": [{"contact_face": "(101)", "contact_strains_percent": [0.5, -4.9], "area_angstrom2": 52.9, "formula": "Rh13Sn26Te26Zn26", "electron_barrier_eV": 1.05, "hole_barrier_eV": 0.91, "interface_energy_J_per_m2": 0.74, "rough_electron_barriers_at_the_semiconductors_upper_and_lower_faces_from_the_field_in_its_middle_eV": [0.97, 1.14], "k_mesh": [4, 4, 1], "largest_force_eV_per_angstrom": 0.077, "relaxation_settled": true, "thickest_mixed_layer_angstrom": 0.0, "contact_atoms": 39, "contact_atoms_over_3.6_angstrom_from_the_semiconductors": 30, "structure_from_the_learned_potential": {"lattice_angstrom": [[0.0, 6.115, 0.0], [-8.647, 0.0, 0.0], [-2.231, 2.943, 43.425]], "species": ["Sn", "Sn", "Rh", "Rh", "Sn", "Sn", "Sn", "Rh", "Sn", "Sn", "Zn", "Te", "Te", "Zn", "Te", "Zn", "Zn", "Te", "Te", "Zn", "Te", "Zn", "Te", "Te", "Zn", "Zn", "Te", "Te", "Zn", "Zn", "Te", "Te", "Zn", "Zn", "Te", "Te", "Zn", "Zn", "Te", "Te", "Zn", "Zn", "Te", "Te", "Zn", "Zn", "Te", "Zn", "Zn", "Te", "Zn", "Te", "Zn", "Te", "Te", "Zn", "Zn", "Te", "Zn", "Te", "Te", "Zn", "Sn", "Rh", "Rh", "Sn", "Sn", "Sn", "Sn", "Rh", "Rh", "Sn", "Sn", "Sn", "Sn", "Rh", "Rh", "Sn", "Sn", "Sn", "Sn", "Rh", "Rh", "Sn", "Sn", "Sn", "Sn", "Rh", "Rh", "Sn", "Sn"], "cartesian_positions_angstrom": [[-7.445, 3.917, -16.682], [-3.125, 0.962, -16.637], [-4.869, 2.969, -16.382], [-0.68, 5.988, -16.23], [-2.464, 4.003, -15.782], [-6.405, 0.746, -15.787], [-0.788, 1.944, -14.518], [-6.952, 2.869, -14.312], [-5.05, 4.698, -14.24], [-8.464, 4.932, -13.889], [-4.401, 6.077, -12.053], [-6.512, 1.642, -11.956], [-2.201, 1.528, -11.933], [-8.652, 0.106, -11.599], [-4.325, 4.636, -9.789], [-2.19, 3.09, -9.74], [-6.447, 3.069, -9.726], [-8.641, 4.548, -9.626], [-2.175, 1.538, -7.592], [-4.322, 6.104, -7.566], [-6.475, 1.53, -7.578], [-0.004, 0.03, -7.516], [-4.324, 4.586, -5.405], [0.0, 4.586, -5.405], [-2.162, 3.057, -5.405], [-6.486, 3.057, -5.405], [-2.162, 1.529, -3.243], [-6.486, 1.529, -3.243], [0.0, 0.0, -3.243], [-4.324, 0.0, -3.243], [0.0, 4.586, -1.081], [-4.324, 4.586, -1.081], [-6.486, 3.057, -1.081], [-2.162, 3.057, -1.081], [-6.486, 1.529, 1.081], [-2.162, 1.529, 1.081], [-4.324, 0.0, 1.081], [0.0, 0.0, 1.081], [-4.324, 4.586, 3.243], [0.0, 4.586, 3.243], [-2.162, 3.057, 3.243], [-6.486, 3.057, 3.243], [-2.162, 1.529, 5.405], [-6.486, 1.529, 5.405], [0.0, 0.0, 5.405], [-4.324, 0.0, 5.405], [-8.647, 4.572, 7.549], [-6.475, 3.055, 7.553], [-2.168, 3.052, 7.561], [-4.322, 4.586, 7.585], [-0.013, 6.125, 9.669], [-6.474, 1.51, 9.719], [-4.309, 6.095, 9.753], [-2.172, 1.532, 9.743], [-8.667, 4.519, 11.783], [-6.426, 3.134, 11.781], [-2.211, 3.02, 11.929], [-4.302, 4.638, 11.986], [-8.674, 0.142, 13.702], [-6.509, 1.602, 14.036], [-2.2, 1.572, 14.15], [-4.388, 6.085, 14.251], [-8.574, 4.793, 15.97], [-6.098, 5.859, 16.312], [-1.652, 2.872, 16.448], [-3.616, 4.661, 16.481], [-7.88, 1.81, 16.744], [-2.103, 0.7, 17.925], [-6.19, 3.81, 17.987], [-8.022, 5.87, 18.506], [-3.696, 2.871, 18.577], [-5.385, 0.789, 18.667], [-1.146, 3.826, 18.848], [-8.192, 1.842, 20.236], [-3.894, 4.942, 20.262], [-1.329, 5.901, 20.591], [-5.641, 2.84, 20.638], [-7.372, 4.907, 20.965], [-3.053, 1.848, 20.994], [-5.809, 0.782, 22.41], [-1.485, 3.844, 22.449], [-7.594, 2.856, 22.775], [-3.228, 5.9, 22.797], [-5.001, 3.828, 23.168], [-0.678, 0.79, 23.149], [-7.764, 4.903, 24.604], [-3.422, 1.844, 24.639], [-0.843, 2.827, 25.052], [-5.167, 5.911, 24.921], [-6.913, 1.871, 25.318], [-2.625, 4.885, 25.359]]}, "structure_relaxed_in_r2scan": {"lattice_angstrom": [[0.0, 6.115, 0.0], [-8.647, 0.0, 0.0], [-2.178, 2.946, 43.438]], "species": ["Sn", "Sn", "Rh", "Rh", "Sn", "Sn", "Sn", "Rh", "Sn", "Sn", "Zn", "Te", "Te", "Zn", "Te", "Zn", "Zn", "Te", "Te", "Zn", "Te", "Zn", "Te", "Te", "Zn", "Zn", "Te", "Te", "Zn", "Zn", "Te", "Te", "Zn", "Zn", "Te", "Te", "Zn", "Zn", "Te", "Te", "Zn", "Zn", "Te", "Te", "Zn", "Zn", "Te", "Zn", "Zn", "Te", "Zn", "Te", "Zn", "Te", "Te", "Zn", "Zn", "Te", "Zn", "Te", "Te", "Zn", "Sn", "Rh", "Rh", "Sn", "Sn", "Sn", "Sn", "Rh", "Rh", "Sn", "Sn", "Sn", "Sn", "Rh", "Rh", "Sn", "Sn", "Sn", "Sn", "Rh", "Rh", "Sn", "Sn", "Sn", "Sn", "Rh", "Rh", "Sn", "Sn"], "cartesian_positions_angstrom": [[-7.47, 3.919, -16.666], [-3.146, 0.961, -16.602], [-4.908, 2.982, -16.357], [-0.643, 6.017, -16.271], [-2.458, 4.01, -15.833], [-6.406, 0.745, -15.772], [-0.788, 1.962, -14.528], [-6.958, 2.841, -14.278], [-5.051, 4.675, -14.215], [-8.442, 4.951, -13.915], [-4.39, 6.067, -12.055], [-6.5, 1.629, -11.946], [-2.214, 1.522, -11.935], [-8.656, 0.12, -11.595], [-4.331, 4.636, -9.78], [-2.194, 3.097, -9.757], [-6.446, 3.062, -9.734], [-8.64, 4.546, -9.631], [-2.176, 1.542, -7.587], [-4.321, 6.108, -7.577], [-6.476, 1.528, -7.568], [-0.008, 0.031, -7.534], [-4.324, 4.586, -5.405], [0.0, 4.586, -5.405], [-2.162, 3.057, -5.405], [-6.486, 3.057, -5.405], [-2.162, 1.529, -3.243], [-6.486, 1.529, -3.243], [0.0, 0.0, -3.243], [-4.324, 0.0, -3.243], [0.0, 4.586, -1.081], [-4.324, 4.586, -1.081], [-6.486, 3.057, -1.081], [-2.162, 3.057, -1.081], [-6.486, 1.529, 1.081], [-2.162, 1.529, 1.081], [-4.324, 0.0, 1.081], [0.0, 0.0, 1.081], [-4.324, 4.586, 3.243], [0.0, 4.586, 3.243], [-2.162, 3.057, 3.243], [-6.486, 3.057, 3.243], [-2.162, 1.529, 5.405], [-6.486, 1.529, 5.405], [0.0, 0.0, 5.405], [-4.324, 0.0, 5.405], [-8.644, 4.567, 7.541], [-6.475, 3.046, 7.568], [-2.168, 3.05, 7.569], [-4.323, 4.58, 7.576], [-0.014, 6.106, 9.681], [-6.472, 1.491, 9.726], [-4.303, 6.084, 9.757], [-2.168, 1.517, 9.731], [-8.671, 4.503, 11.786], [-6.422, 3.143, 11.78], [-2.204, 2.98, 11.949], [-4.285, 4.618, 11.972], [-8.642, 0.132, 13.701], [-6.492, 1.595, 14.036], [-2.201, 1.523, 14.15], [-4.402, 6.046, 14.252], [-8.586, 4.773, 16.006], [-6.116, 5.918, 16.267], [-1.66, 2.844, 16.407], [-3.607, 4.663, 16.498], [-7.884, 1.83, 16.756], [-2.138, 0.713, 17.922], [-6.191, 3.838, 17.985], [-8.043, 5.882, 18.48], [-3.684, 2.89, 18.565], [-5.416, 0.818, 18.694], [-1.152, 3.834, 18.833], [-8.216, 1.853, 20.213], [-3.92, 4.964, 20.259], [-1.363, 5.912, 20.588], [-5.65, 2.852, 20.619], [-7.391, 4.924, 20.966], [-3.063, 1.876, 21.014], [-5.825, 0.78, 22.41], [-1.499, 3.844, 22.449], [-7.6, 2.854, 22.741], [-3.224, 5.911, 22.841], [-4.987, 3.832, 23.171], [-0.664, 0.786, 23.159], [-7.733, 4.924, 24.604], [-3.404, 1.864, 24.622], [-0.765, 2.843, 25.061], [-5.17, 5.919, 24.964], [-6.886, 1.885, 25.334], [-2.585, 4.912, 25.375]]}}, {"contact_face": "(001)", "contact_strains_percent": [0.9, -4.9], "area_angstrom2": 79.3, "formula": "Rh16Sn38Te39Zn39", "electron_barrier_eV": 1.16, "hole_barrier_eV": 0.8, "interface_energy_J_per_m2": 0.8, "k_mesh": [4, 2, 1], "largest_force_eV_per_angstrom": 0.053, "relaxation_settled": true, "thickest_mixed_layer_angstrom": 0.0, "contact_atoms": 54, "contact_atoms_over_3.6_angstrom_from_the_semiconductors": 41, "structure_from_the_learned_potential": {"lattice_angstrom": [[0.0, 6.115, 0.0], [-12.971, 0.0, 0.0], [-4.307, -0.017, 42.865]], "species": ["Sn", "Sn", "Sn", "Sn", "Sn", "Sn", "Sn", "Sn", "Rh", "Rh", "Rh", "Rh", "Sn", "Sn", "Sn", "Sn", "Sn", "Sn", "Sn", "Zn", "Te", "Zn", "Zn", "Te", "Te", "Te", "Te", "Zn", "Zn", "Te", "Zn", "Zn", "Te", "Te", "Zn", "Te", "Zn", "Te", "Te", "Te", "Zn", "Zn", "Zn", "Te", "Te", "Te", "Zn", "Zn", "Zn", "Te", "Te", "Te", "Zn", "Zn", "Zn", "Te", "Te", "Te", "Zn", "Zn", "Zn", "Te", "Te", "Te", "Zn", "Zn", "Zn", "Te", "Te", "Te", "Zn", "Zn", "Zn", "Zn", "Te", "Te", "Zn", "Zn", "Te", "Zn", "Zn", "Te", "Zn", "Te", "Te", "Zn", "Te", "Zn", "Te", "Zn", "Te", "Te", "Te", "Zn", "Zn", "Te", "Zn", "Sn", "Sn", "Sn", "Sn", "Sn", "Sn", "Sn", "Rh", "Rh", "Rh", "Rh", "Sn", "Sn", "Sn", "Sn", "Sn", "Sn", "Sn", "Sn", "Rh", "Rh", "Rh", "Rh", "Sn", "Sn", "Sn", "Sn", "Sn", "Sn", "Sn", "Sn", "Rh", "Rh", "Rh", "Rh"], "cartesian_positions_angstrom": [[-2.527, 4.498, -17.463], [-3.63, 1.463, -17.457], [-9.007, 4.586, -17.443], [-6.885, 2.586, -17.438], [-5.767, 5.586, -17.41], [-10.158, 1.538, -17.408], [-12.313, 5.698, -17.36], [-0.312, 2.558, -17.227], [-1.578, 0.455, -16.067], [-11.111, 3.736, -16.039], [-7.924, 0.502, -16.022], [-4.631, 3.492, -15.975], [-5.75, 1.486, -14.634], [-9.298, 2.31, -14.554], [-2.126, 2.576, -14.543], [-6.554, 4.664, -14.408], [-3.389, 5.383, -14.419], [-0.095, 4.857, -14.401], [-9.598, 5.196, -14.28], [-12.948, 6.107, -12.035], [-10.84, 1.654, -11.935], [-4.261, 6.044, -11.883], [-8.828, 6.046, -11.808], [-6.532, 1.386, -11.79], [-2.16, 1.559, -11.773], [-12.952, 4.664, -9.766], [-4.315, 4.549, -9.723], [-6.481, 3.056, -9.719], [-10.843, 3.084, -9.709], [-8.656, 4.546, -9.689], [-2.106, 3.128, -9.652], [-4.324, 6.109, -7.562], [-10.813, 1.532, -7.573], [-6.487, 1.52, -7.571], [-12.965, 6.116, -7.554], [-2.159, 1.525, -7.562], [-8.655, 6.118, -7.546], [0.0, 4.586, -5.405], [-8.647, 4.586, -5.405], [-4.324, 4.586, -5.405], [-10.809, 3.057, -5.405], [-6.486, 3.057, -5.405], [-2.162, 3.057, -5.405], [-10.809, 1.529, -3.243], [-6.486, 1.529, -3.243], [-2.162, 1.529, -3.243], [-8.647, 0.0, -3.243], [-4.324, 0.0, -3.243], [0.0, 0.0, -3.243], [-8.647, 4.586, -1.081], [-4.324, 4.586, -1.081], [0.0, 4.586, -1.081], [-6.486, 3.057, -1.081], [-2.162, 3.057, -1.081], [-10.809, 3.057, -1.081], [-6.486, 1.529, 1.081], [-2.162, 1.529, 1.081], [-10.809, 1.529, 1.081], [-4.324, 0.0, 1.081], [0.0, 0.0, 1.081], [-8.647, 0.0, 1.081], [-4.324, 4.586, 3.243], [0.0, 4.586, 3.243], [-8.647, 4.586, 3.243], [-2.162, 3.057, 3.243], [-10.809, 3.057, 3.243], [-6.486, 3.057, 3.243], [-2.162, 1.529, 5.405], [-10.809, 1.529, 5.405], [-6.486, 1.529, 5.405], [0.0, 0.0, 5.405], [-8.647, 0.0, 5.405], [-4.324, 0.0, 5.405], [-6.481, 3.058, 7.55], [-12.969, 4.58, 7.564], [-4.32, 4.583, 7.57], [-2.159, 3.054, 7.558], [-10.803, 3.056, 7.557], [-8.644, 4.585, 7.574], [-12.972, 6.116, 9.708], [-4.312, 6.117, 9.72], [-6.476, 1.527, 9.712], [-8.64, 6.112, 9.731], [-10.804, 1.519, 9.725], [-2.159, 1.529, 9.728], [-6.419, 3.117, 11.813], [-12.971, 4.537, 11.846], [-2.183, 3.072, 11.869], [-8.631, 4.536, 11.881], [-10.798, 3.044, 11.88], [-4.291, 4.651, 11.925], [-6.475, 1.551, 13.934], [-10.848, 1.375, 13.951], [-0.171, 6.038, 13.966], [-8.577, 6.033, 14.042], [-2.185, 1.646, 14.097], [-4.292, 6.098, 14.191], [-0.932, 5.181, 16.436], [-4.395, 4.846, 16.556], [-10.853, 4.658, 16.565], [-7.696, 5.375, 16.569], [-6.429, 2.568, 16.701], [-0.64, 2.292, 16.71], [-10.053, 1.475, 16.791], [-8.934, 3.481, 18.136], [-12.231, 0.493, 18.182], [-2.442, 3.726, 18.203], [-5.884, 0.443, 18.226], [-4.615, 2.545, 19.38], [-3.647, 5.688, 19.518], [-1.491, 1.526, 19.568], [-10.072, 5.575, 19.563], [-11.189, 2.574, 19.588], [-0.339, 4.574, 19.601], [-7.936, 1.449, 19.615], [-6.831, 4.484, 19.617], [-5.767, 0.481, 21.094], [-12.275, 0.506, 21.078], [-9.023, 3.527, 21.062], [-2.541, 3.586, 21.082], [-7.949, 5.607, 22.508], [-1.475, 5.652, 22.511], [-10.106, 1.476, 22.508], [-3.635, 1.524, 22.511], [-6.842, 2.556, 22.51], [-0.391, 2.578, 22.512], [-11.19, 4.549, 22.511], [-4.69, 4.548, 22.512], [-9.024, 3.524, 23.96], [-2.544, 3.584, 23.946], [-12.278, 0.502, 23.947], [-5.77, 0.48, 23.93]]}, "structure_relaxed_in_r2scan": {"lattice_angstrom": [[0.0, 6.115, 0.0], [-12.971, 0.0, 0.0], [-4.287, -0.0, 42.821]], "species": ["Sn", "Sn", "Sn", "Sn", "Sn", "Sn", "Sn", "Sn", "Rh", "Rh", "Rh", "Rh", "Sn", "Sn", "Sn", "Sn", "Sn", "Sn", "Sn", "Zn", "Te", "Zn", "Zn", "Te", "Te", "Te", "Te", "Zn", "Zn", "Te", "Zn", "Zn", "Te", "Te", "Zn", "Te", "Zn", "Te", "Te", "Te", "Zn", "Zn", "Zn", "Te", "Te", "Te", "Zn", "Zn", "Zn", "Te", "Te", "Te", "Zn", "Zn", "Zn", "Te", "Te", "Te", "Zn", "Zn", "Zn", "Te", "Te", "Te", "Zn", "Zn", "Zn", "Te", "Te", "Te", "Zn", "Zn", "Zn", "Zn", "Te", "Te", "Zn", "Zn", "Te", "Zn", "Zn", "Te", "Zn", "Te", "Te", "Zn", "Te", "Zn", "Te", "Zn", "Te", "Te", "Te", "Zn", "Zn", "Te", "Zn", "Sn", "Sn", "Sn", "Sn", "Sn", "Sn", "Sn", "Rh", "Rh", "Rh", "Rh", "Sn", "Sn", "Sn", "Sn", "Sn", "Sn", "Sn", "Sn", "Rh", "Rh", "Rh", "Rh", "Sn", "Sn", "Sn", "Sn", "Sn", "Sn", "Sn", "Sn", "Rh", "Rh", "Rh", "Rh"], "cartesian_positions_angstrom": [[-2.55, 4.453, -17.435], [-3.684, 1.394, -17.426], [-9.043, 4.556, -17.43], [-6.933, 2.578, -17.433], [-5.807, 5.54, -17.334], [-10.201, 1.5, -17.381], [-12.327, 5.671, -17.385], [-0.361, 2.534, -17.259], [-1.582, 0.426, -16.058], [-11.152, 3.704, -16.021], [-8.009, 0.482, -16.011], [-4.656, 3.417, -15.954], [-5.875, 1.485, -14.634], [-9.258, 2.337, -14.544], [-2.162, 2.511, -14.522], [-6.548, 4.649, -14.288], [-3.371, 5.286, -14.414], [-0.108, 4.846, -14.405], [-9.619, 5.172, -14.276], [-12.908, 6.097, -12.068], [-10.813, 1.703, -11.963], [-4.224, 6.05, -11.912], [-8.845, 6.042, -11.825], [-6.512, 1.375, -11.772], [-2.118, 1.553, -11.75], [-12.928, 4.68, -9.771], [-4.296, 4.565, -9.731], [-6.466, 3.076, -9.732], [-10.82, 3.103, -9.715], [-8.638, 4.569, -9.683], [-2.086, 3.147, -9.655], [-4.317, 6.12, -7.576], [-10.806, 1.543, -7.574], [-6.476, 1.535, -7.57], [-12.955, 6.125, -7.561], [-2.146, 1.534, -7.558], [-8.643, 6.136, -7.552], [0.0, 4.586, -5.405], [-8.647, 4.586, -5.405], [-4.324, 4.586, -5.405], [-10.809, 3.057, -5.405], [-6.486, 3.057, -5.405], [-2.162, 3.057, -5.405], [-10.809, 1.529, -3.243], [-6.486, 1.529, -3.243], [-2.162, 1.529, -3.243], [-8.647, 0.0, -3.243], [-4.324, 0.0, -3.243], [0.0, 0.0, -3.243], [-8.647, 4.586, -1.081], [-4.324, 4.586, -1.081], [0.0, 4.586, -1.081], [-6.486, 3.057, -1.081], [-2.162, 3.057, -1.081], [-10.809, 3.057, -1.081], [-6.486, 1.529, 1.081], [-2.162, 1.529, 1.081], [-10.809, 1.529, 1.081], [-4.324, 0.0, 1.081], [0.0, 0.0, 1.081], [-8.647, 0.0, 1.081], [-4.324, 4.586, 3.243], [0.0, 4.586, 3.243], [-8.647, 4.586, 3.243], [-2.162, 3.057, 3.243], [-10.809, 3.057, 3.243], [-6.486, 3.057, 3.243], [-2.162, 1.529, 5.405], [-10.809, 1.529, 5.405], [-6.486, 1.529, 5.405], [0.0, 0.0, 5.405], [-8.647, 0.0, 5.405], [-4.324, 0.0, 5.405], [-6.477, 3.065, 7.558], [-12.961, 4.592, 7.564], [-4.314, 4.591, 7.572], [-2.153, 3.062, 7.567], [-10.795, 3.066, 7.563], [-8.636, 4.599, 7.578], [-12.956, 6.138, 9.714], [-4.299, 6.13, 9.729], [-6.459, 1.542, 9.719], [-8.63, 6.13, 9.75], [-10.79, 1.54, 9.732], [-2.148, 1.546, 9.737], [-6.396, 3.146, 11.82], [-12.949, 4.57, 11.846], [-2.158, 3.102, 11.882], [-8.607, 4.565, 11.898], [-10.777, 3.076, 11.897], [-4.267, 4.68, 11.936], [-6.425, 1.55, 13.916], [-10.819, 1.374, 13.938], [-0.181, 6.04, 13.99], [-8.532, 6.046, 14.081], [-2.149, 1.701, 14.129], [-4.243, 6.093, 14.234], [-0.942, 5.166, 16.443], [-4.403, 4.84, 16.572], [-10.842, 4.643, 16.452], [-7.668, 5.283, 16.583], [-6.459, 2.507, 16.689], [-0.583, 2.331, 16.71], [-10.168, 1.48, 16.8], [-8.949, 3.411, 18.122], [-12.302, 0.478, 18.178], [-2.474, 3.7, 18.189], [-5.875, 0.421, 18.225], [-4.652, 2.53, 19.425], [-3.648, 5.668, 19.552], [-1.522, 1.496, 19.549], [-10.098, 5.536, 19.499], [-11.224, 2.575, 19.599], [-0.363, 4.553, 19.596], [-7.975, 1.39, 19.595], [-6.841, 4.449, 19.602], [-5.809, 0.478, 21.061], [-12.284, 0.499, 21.062], [-9.047, 3.498, 21.048], [-2.56, 3.578, 21.053], [-7.966, 5.594, 22.494], [-1.501, 5.651, 22.494], [-10.098, 1.431, 22.494], [-3.662, 1.516, 22.494], [-6.846, 2.548, 22.494], [-0.392, 2.582, 22.494], [-11.195, 4.535, 22.494], [-4.708, 4.543, 22.494], [-9.045, 3.5, 23.94], [-2.56, 3.579, 23.936], [-12.282, 0.501, 23.926], [-5.808, 0.479, 23.927]]}}, {"contact_face": "(100)", "contact_strains_percent": [7.0, 0.8], "area_angstrom2": 79.3, "formula": "Rh17Sn39Te36Zn36", "electron_barrier_eV": 1.25, "hole_barrier_eV": 0.71, "interface_energy_J_per_m2": 0.92, "k_mesh": [4, 2, 1], "largest_force_eV_per_angstrom": 0.115, "relaxation_settled": true, "thickest_mixed_layer_angstrom": 0.0, "contact_atoms": 56, "contact_atoms_over_3.6_angstrom_from_the_semiconductors": 42, "structure_from_the_learned_potential": {"lattice_angstrom": [[0.0, 6.115, 0.0], [-12.971, 0.0, 0.0], [4.216, -2.753, 41.801]], "species": ["Sn", "Sn", "Sn", "Sn", "Rh", "Rh", "Rh", "Rh", "Sn", "Sn", "Sn", "Sn", "Sn", "Sn", "Sn", "Zn", "Zn", "Te", "Te", "Zn", "Te", "Te", "Te", "Zn", "Te", "Zn", "Zn", "Zn", "Zn", "Te", "Te", "Zn", "Te", "Te", "Te", "Te", "Zn", "Zn", "Zn", "Te", "Te", "Te", "Zn", "Zn", "Zn", "Te", "Te", "Te", "Zn", "Zn", "Zn", "Te", "Te", "Te", "Zn", "Zn", "Zn", "Te", "Te", "Te", "Zn", "Zn", "Zn", "Te", "Te", "Te", "Zn", "Zn", "Zn", "Te", "Zn", "Te", "Zn", "Te", "Zn", "Zn", "Zn", "Te", "Zn", "Te", "Te", "Te", "Te", "Zn", "Te", "Zn", "Zn", "Rh", "Sn", "Sn", "Sn", "Sn", "Sn", "Sn", "Sn", "Sn", "Rh", "Rh", "Rh", "Rh", "Sn", "Sn", "Sn", "Sn", "Sn", "Sn", "Sn", "Sn", "Rh", "Rh", "Rh", "Rh", "Sn", "Sn", "Sn", "Sn", "Sn", "Sn", "Sn", "Sn", "Rh", "Rh", "Rh", "Rh", "Sn", "Sn", "Sn", "Sn"], "cartesian_positions_angstrom": [[-9.712, 1.984, -17.314], [-0.976, 5.101, -16.999], [-3.162, 1.961, -16.751], [-7.52, 5.037, -16.932], [-5.356, 0.402, -16.102], [-5.284, 3.542, -16.101], [-11.794, 3.61, -15.995], [-11.628, 0.549, -15.956], [-0.776, 1.992, -14.939], [-9.619, 5.173, -14.74], [-3.325, 5.076, -14.794], [-7.01, 1.99, -14.715], [-10.112, 2.204, -14.333], [0.036, 5.071, -14.094], [-6.156, 4.954, -13.906], [-8.59, 5.891, -12.109], [-4.271, 6.076, -12.091], [-2.179, 1.649, -12.015], [-6.513, 1.537, -11.809], [-0.115, 0.054, -11.685], [-10.795, 1.413, -11.635], [-4.308, 4.629, -9.806], [-8.631, 4.59, -9.774], [-2.212, 3.028, -9.741], [-0.038, 4.549, -9.653], [-6.462, 3.115, -9.681], [-10.79, 3.12, -9.616], [-8.63, 6.115, -7.576], [-4.322, 6.091, -7.582], [-2.18, 1.527, -7.571], [-6.472, 1.531, -7.573], [-0.024, 6.129, -7.529], [-10.81, 1.511, -7.54], [0.0, 4.586, -5.405], [-8.647, 4.586, -5.405], [-4.324, 4.586, -5.405], [-10.809, 3.057, -5.405], [-6.486, 3.057, -5.405], [-2.162, 3.057, -5.405], [-10.809, 1.529, -3.243], [-6.486, 1.529, -3.243], [-2.162, 1.529, -3.243], [-8.647, 0.0, -3.243], [-4.324, 0.0, -3.243], [0.0, 0.0, -3.243], [-8.647, 4.586, -1.081], [-4.324, 4.586, -1.081], [0.0, 4.586, -1.081], [-6.486, 3.057, -1.081], [-2.162, 3.057, -1.081], [-10.809, 3.057, -1.081], [-6.486, 1.529, 1.081], [-2.162, 1.529, 1.081], [-10.809, 1.529, 1.081], [-4.324, 0.0, 1.081], [0.0, 0.0, 1.081], [-8.647, 0.0, 1.081], [-4.324, 4.586, 3.243], [0.0, 4.586, 3.243], [-8.647, 4.586, 3.243], [-2.162, 3.057, 3.243], [-10.809, 3.057, 3.243], [-6.486, 3.057, 3.243], [-2.162, 1.529, 5.405], [-10.809, 1.529, 5.405], [-6.486, 1.529, 5.405], [0.0, 0.0, 5.405], [-8.647, 0.0, 5.405], [-4.324, 0.0, 5.405], [-12.961, 4.558, 7.529], [-2.17, 3.071, 7.545], [-4.335, 4.582, 7.558], [-10.794, 3.047, 7.564], [-8.641, 4.588, 7.582], [-6.485, 3.031, 7.595], [-0.031, 0.015, 9.614], [-4.25, 6.112, 9.705], [-2.14, 1.564, 9.711], [-8.674, 0.028, 9.727], [-10.851, 1.552, 9.756], [-6.462, 1.48, 9.79], [-4.138, 4.444, 11.769], [-8.642, 4.477, 11.812], [-10.975, 3.207, 11.833], [-0.123, 4.893, 11.929], [-6.375, 3.062, 11.912], [-1.804, 2.724, 12.138], [-0.996, 0.767, 13.65], [-11.711, 2.134, 14.213], [-3.181, 5.547, 14.33], [-5.697, 2.355, 14.445], [-9.329, 5.472, 14.572], [-2.212, 2.357, 15.274], [-8.715, 2.29, 15.358], [-6.39, 5.338, 15.396], [-12.801, 5.423, 15.474], [-10.772, 3.833, 16.207], [-4.205, 3.898, 16.254], [-4.45, 0.872, 16.323], [-10.783, 0.822, 16.58], [0.011, 2.398, 17.361], [-2.124, 5.355, 17.453], [-6.506, 2.278, 17.517], [-8.618, 5.394, 17.586], [-11.872, 5.362, 18.548], [-5.381, 5.326, 18.446], [-9.703, 2.381, 18.525], [-3.211, 2.286, 18.448], [-7.536, 3.808, 19.57], [-1.01, 3.832, 19.552], [-7.557, 0.774, 19.67], [-1.089, 0.788, 19.558], [-3.183, 5.358, 20.565], [-9.716, 5.358, 20.648], [-5.366, 2.282, 20.574], [-11.881, 2.317, 20.616], [-8.645, 2.316, 21.691], [-2.107, 2.304, 21.634], [-6.467, 5.336, 21.61], [-12.951, 5.373, 21.688], [-4.263, 0.802, 22.678], [-10.81, 0.78, 22.736], [-4.261, 3.798, 22.613], [-10.78, 3.856, 22.759], [-12.94, 2.298, 23.719], [-6.456, 2.316, 23.738], [-2.166, 5.346, 23.709], [-8.655, 5.375, 23.754]]}, "structure_relaxed_in_r2scan": {"lattice_angstrom": [[0.0, 6.115, 0.0], [-12.971, 0.0, 0.0], [4.189, -2.75, 41.758]], "species": ["Sn", "Sn", "Sn", "Sn", "Rh", "Rh", "Rh", "Rh", "Sn", "Sn", "Sn", "Sn", "Sn", "Sn", "Sn", "Zn", "Zn", "Te", "Te", "Zn", "Te", "Te", "Te", "Zn", "Te", "Zn", "Zn", "Zn", "Zn", "Te", "Te", "Zn", "Te", "Te", "Te", "Te", "Zn", "Zn", "Zn", "Te", "Te", "Te", "Zn", "Zn", "Zn", "Te", "Te", "Te", "Zn", "Zn", "Zn", "Te", "Te", "Te", "Zn", "Zn", "Zn", "Te", "Te", "Te", "Zn", "Zn", "Zn", "Te", "Te", "Te", "Zn", "Zn", "Zn", "Te", "Zn", "Te", "Zn", "Te", "Zn", "Zn", "Zn", "Te", "Zn", "Te", "Te", "Te", "Te", "Zn", "Te", "Zn", "Zn", "Rh", "Sn", "Sn", "Sn", "Sn", "Sn", "Sn", "Sn", "Sn", "Rh", "Rh", "Rh", "Rh", "Sn", "Sn", "Sn", "Sn", "Sn", "Sn", "Sn", "Sn", "Rh", "Rh", "Rh", "Rh", "Sn", "Sn", "Sn", "Sn", "Sn", "Sn", "Sn", "Sn", "Rh", "Rh", "Rh", "Rh", "Sn", "Sn", "Sn", "Sn"], "cartesian_positions_angstrom": [[-9.628, 2.0, -17.23], [-0.91, 5.096, -16.999], [-3.101, 1.936, -16.725], [-7.514, 5.042, -16.908], [-5.334, 0.404, -16.152], [-5.218, 3.51, -16.164], [-11.758, 3.628, -16.019], [-11.628, 0.516, -15.947], [-0.726, 2.007, -14.952], [-9.586, 5.172, -14.697], [-3.283, 5.079, -14.85], [-7.022, 1.99, -14.787], [-10.147, 2.197, -14.295], [0.037, 5.044, -14.073], [-6.063, 4.869, -13.941], [-8.73, 5.92, -12.11], [-4.26, 6.068, -12.118], [-2.199, 1.661, -12.012], [-6.552, 1.489, -11.864], [-0.173, 0.062, -11.65], [-10.874, 1.437, -11.598], [-4.331, 4.624, -9.819], [-8.64, 4.593, -9.778], [-2.228, 3.03, -9.748], [-0.052, 4.548, -9.633], [-6.484, 3.09, -9.736], [-10.798, 3.137, -9.602], [-8.632, 6.116, -7.589], [-4.335, 6.087, -7.598], [-2.194, 1.528, -7.569], [-6.477, 1.538, -7.58], [-0.031, 6.138, -7.532], [-10.812, 1.512, -7.527], [0.0, 4.586, -5.405], [-8.647, 4.586, -5.405], [-4.324, 4.586, -5.405], [-10.809, 3.057, -5.405], [-6.486, 3.057, -5.405], [-2.162, 3.057, -5.405], [-10.809, 1.529, -3.243], [-6.486, 1.529, -3.243], [-2.162, 1.529, -3.243], [-8.647, 0.0, -3.243], [-4.324, 0.0, -3.243], [0.0, 0.0, -3.243], [-8.647, 4.586, -1.081], [-4.324, 4.586, -1.081], [0.0, 4.586, -1.081], [-6.486, 3.057, -1.081], [-2.162, 3.057, -1.081], [-10.809, 3.057, -1.081], [-6.486, 1.529, 1.081], [-2.162, 1.529, 1.081], [-10.809, 1.529, 1.081], [-4.324, 0.0, 1.081], [0.0, 0.0, 1.081], [-8.647, 0.0, 1.081], [-4.324, 4.586, 3.243], [0.0, 4.586, 3.243], [-8.647, 4.586, 3.243], [-2.162, 3.057, 3.243], [-10.809, 3.057, 3.243], [-6.486, 3.057, 3.243], [-2.162, 1.529, 5.405], [-10.809, 1.529, 5.405], [-6.486, 1.529, 5.405], [0.0, 0.0, 5.405], [-8.647, 0.0, 5.405], [-4.324, 0.0, 5.405], [-12.969, 4.57, 7.537], [-2.177, 3.071, 7.563], [-4.336, 4.592, 7.561], [-10.8, 3.056, 7.572], [-8.644, 4.595, 7.568], [-6.486, 3.04, 7.602], [-0.046, 0.012, 9.645], [-4.253, 6.133, 9.716], [-2.147, 1.582, 9.734], [-8.682, 0.056, 9.706], [-10.867, 1.556, 9.753], [-6.462, 1.498, 9.786], [-4.166, 4.472, 11.783], [-8.672, 4.5, 11.75], [-10.954, 3.173, 11.874], [-0.126, 4.863, 11.951], [-6.413, 3.111, 11.893], [-1.806, 2.708, 12.187], [-0.982, 0.714, 13.676], [-11.676, 2.105, 14.263], [-3.206, 5.544, 14.346], [-5.733, 2.371, 14.456], [-9.34, 5.431, 14.59], [-2.214, 2.374, 15.248], [-8.729, 2.267, 15.376], [-6.42, 5.326, 15.419], [-12.786, 5.385, 15.488], [-10.798, 3.809, 16.299], [-4.201, 3.864, 16.289], [-4.489, 0.867, 16.308], [-10.748, 0.769, 16.613], [-0.022, 2.374, 17.346], [-2.092, 5.286, 17.447], [-6.482, 2.306, 17.534], [-8.622, 5.378, 17.591], [-11.854, 5.33, 18.575], [-5.382, 5.347, 18.448], [-9.702, 2.357, 18.538], [-3.216, 2.288, 18.442], [-7.54, 3.817, 19.558], [-0.981, 3.827, 19.59], [-7.528, 0.764, 19.668], [-1.099, 0.783, 19.44], [-3.196, 5.351, 20.523], [-9.705, 5.329, 20.635], [-5.339, 2.302, 20.543], [-11.849, 2.336, 20.599], [-8.603, 2.319, 21.68], [-2.087, 2.281, 21.619], [-6.456, 5.353, 21.607], [-12.955, 5.402, 21.671], [-4.24, 0.802, 22.65], [-10.787, 0.804, 22.672], [-4.301, 3.818, 22.591], [-10.747, 3.891, 22.808], [-12.938, 2.295, 23.639], [-6.444, 2.331, 23.702], [-2.149, 5.344, 23.607], [-8.609, 5.392, 23.712]]}}, {"contact_face": "(110)", "contact_strains_percent": [7.0, -4.9], "area_angstrom2": 52.9, "formula": "Rh8Sn22Te24Zn20", "electron_barrier_eV": 1.39, "hole_barrier_eV": 0.57, "interface_energy_J_per_m2": 0.9, "k_mesh": [4, 4, 1], "largest_force_eV_per_angstrom": 0.065, "relaxation_settled": true, "thickest_mixed_layer_angstrom": 0.0, "contact_atoms": 30, "contact_atoms_over_3.6_angstrom_from_the_semiconductors": 20, "structure_from_the_learned_potential": {"lattice_angstrom": [[0.0, 6.115, 0.0], [-8.647, 0.0, 0.0], [2.152, -3.06, 37.474]], "species": ["Sn", "Sn", "Sn", "Sn", "Sn", "Sn", "Sn", "Te", "Te", "Te", "Te", "Zn", "Zn", "Zn", "Te", "Te", "Zn", "Te", "Te", "Zn", "Zn", "Te", "Te", "Zn", "Zn", "Te", "Te", "Zn", "Zn", "Te", "Te", "Zn", "Zn", "Te", "Te", "Zn", "Zn", "Te", "Te", "Zn", "Zn", "Zn", "Te", "Te", "Zn", "Zn", "Zn", "Te", "Te", "Te", "Te", "Sn", "Sn", "Sn", "Sn", "Sn", "Rh", "Rh", "Rh", "Rh", "Sn", "Sn", "Sn", "Sn", "Sn", "Sn", "Sn", "Sn", "Sn", "Sn", "Rh", "Rh", "Rh", "Rh"], "cartesian_positions_angstrom": [[-4.321, 2.459, -15.692], [0.001, 5.464, -15.786], [-1.464, 2.532, -14.271], [-7.176, 2.532, -14.272], [-2.82, 5.292, -14.19], [-5.836, 5.294, -14.186], [-8.636, 5.886, -12.242], [-2.317, 1.477, -11.731], [-6.317, 1.484, -11.728], [-4.323, 4.71, -9.903], [-8.647, 4.542, -9.647], [-2.267, 3.144, -9.627], [-6.378, 3.146, -9.623], [-4.323, 6.021, -7.629], [-2.192, 1.518, -7.553], [-6.457, 1.516, -7.553], [-8.648, 0.063, -7.525], [-4.324, 4.586, -5.405], [0.0, 4.586, -5.405], [-2.162, 3.057, -5.405], [-6.486, 3.057, -5.405], [-2.162, 1.529, -3.243], [-6.486, 1.529, -3.243], [0.0, 0.0, -3.243], [-4.324, 0.0, -3.243], [0.0, 4.586, -1.081], [-4.324, 4.586, -1.081], [-6.486, 3.057, -1.081], [-2.162, 3.057, -1.081], [-6.486, 1.529, 1.081], [-2.162, 1.529, 1.081], [-4.324, 0.0, 1.081], [0.0, 0.0, 1.081], [-4.324, 4.586, 3.243], [0.0, 4.586, 3.243], [-2.162, 3.057, 3.243], [-6.486, 3.057, 3.243], [-2.162, 1.529, 5.405], [-6.486, 1.529, 5.405], [0.0, 0.0, 5.405], [-4.324, 0.0, 5.405], [-6.485, 3.12, 7.527], [-0.028, 4.574, 7.554], [-4.295, 4.574, 7.553], [-2.16, 2.964, 7.629], [-4.216, 0.088, 9.625], [-0.104, 0.087, 9.627], [-6.485, 1.482, 9.644], [-2.16, 1.652, 9.902], [-4.159, 4.538, 11.727], [-0.161, 4.536, 11.732], [-6.481, 2.83, 12.241], [-3.681, 2.24, 14.191], [-0.662, 2.237, 14.192], [-5.019, 5.589, 14.272], [-7.954, 5.593, 14.272], [-4.317, 3.914, 16.35], [0.04, 0.847, 16.649], [-4.376, 0.852, 16.65], [-0.018, 3.912, 16.348], [-6.493, 2.416, 15.788], [-2.167, 5.524, 15.702], [-6.492, 5.37, 17.285], [-2.168, 2.383, 17.19], [-3.606, 5.354, 18.736], [-7.958, 2.465, 18.738], [-5.028, 2.469, 18.74], [-0.73, 5.35, 18.739], [-2.167, 2.379, 20.287], [-6.49, 5.368, 20.191], [-4.37, 0.844, 20.822], [-0.017, 3.907, 21.13], [-4.321, 3.905, 21.132], [0.036, 0.84, 20.827]]}, "structure_relaxed_in_r2scan": {"lattice_angstrom": [[0.0, 6.115, 0.0], [-8.647, 0.0, 0.0], [2.155, -3.051, 37.471]], "species": ["Sn", "Sn", "Sn", "Sn", "Sn", "Sn", "Sn", "Te", "Te", "Te", "Te", "Zn", "Zn", "Zn", "Te", "Te", "Zn", "Te", "Te", "Zn", "Zn", "Te", "Te", "Zn", "Zn", "Te", "Te", "Zn", "Zn", "Te", "Te", "Zn", "Zn", "Te", "Te", "Zn", "Zn", "Te", "Te", "Zn", "Zn", "Zn", "Te", "Te", "Zn", "Zn", "Zn", "Te", "Te", "Te", "Te", "Sn", "Sn", "Sn", "Sn", "Sn", "Rh", "Rh", "Rh", "Rh", "Sn", "Sn", "Sn", "Sn", "Sn", "Sn", "Sn", "Sn", "Sn", "Sn", "Rh", "Rh", "Rh", "Rh"], "cartesian_positions_angstrom": [[-4.321, 2.51, -15.798], [0.003, 5.493, -15.784], [-1.456, 2.565, -14.259], [-7.185, 2.564, -14.26], [-2.821, 5.265, -14.185], [-5.826, 5.267, -14.183], [-8.642, 5.808, -12.249], [-2.301, 1.479, -11.751], [-6.34, 1.483, -11.749], [-4.323, 4.711, -9.901], [-8.647, 4.543, -9.636], [-2.268, 3.139, -9.636], [-6.378, 3.14, -9.633], [-4.323, 6.021, -7.633], [-2.194, 1.52, -7.551], [-6.453, 1.519, -7.55], [-8.647, 0.072, -7.528], [-4.324, 4.586, -5.405], [0.0, 4.586, -5.405], [-2.162, 3.057, -5.405], [-6.486, 3.057, -5.405], [-2.162, 1.529, -3.243], [-6.486, 1.529, -3.243], [0.0, 0.0, -3.243], [-4.324, 0.0, -3.243], [0.0, 4.586, -1.081], [-4.324, 4.586, -1.081], [-6.486, 3.057, -1.081], [-2.162, 3.057, -1.081], [-6.486, 1.529, 1.081], [-2.162, 1.529, 1.081], [-4.324, 0.0, 1.081], [0.0, 0.0, 1.081], [-4.324, 4.586, 3.243], [0.0, 4.586, 3.243], [-2.162, 3.057, 3.243], [-6.486, 3.057, 3.243], [-2.162, 1.529, 5.405], [-6.486, 1.529, 5.405], [0.0, 0.0, 5.405], [-4.324, 0.0, 5.405], [-6.485, 3.126, 7.53], [-0.032, 4.575, 7.55], [-4.291, 4.575, 7.55], [-2.161, 2.963, 7.634], [-4.217, 0.08, 9.634], [-0.106, 0.078, 9.636], [-6.485, 1.482, 9.637], [-2.161, 1.651, 9.9], [-4.18, 4.539, 11.752], [-0.143, 4.535, 11.752], [-6.482, 2.751, 12.249], [-3.669, 2.212, 14.186], [-0.665, 2.21, 14.187], [-5.03, 5.622, 14.261], [-7.95, 5.624, 14.26], [-4.302, 3.909, 16.302], [0.063, 0.833, 16.666], [-4.398, 0.833, 16.662], [-0.03, 3.91, 16.299], [-6.49, 2.438, 15.782], [-2.166, 5.568, 15.804], [-6.491, 5.334, 17.299], [-2.167, 2.395, 17.214], [-3.62, 5.342, 18.737], [-7.928, 2.464, 18.736], [-5.053, 2.463, 18.735], [-0.714, 5.341, 18.738], [-2.167, 2.398, 20.26], [-6.491, 5.336, 20.174], [-4.399, 0.836, 20.809], [-0.031, 3.912, 21.175], [-4.301, 3.914, 21.174], [0.064, 0.836, 20.808]]}}], "notes_on_the_results": {"notes": ["in cell 4 the two interfaces together are rich in the semiconductor's anions, as the search could choose among a face's endings and add atoms; a real contact with fewer to draw on could have another barrier", "the search could add or remove atoms at the chemical potentials given, as if from a reservoir, and the interface energy includes what that gained; had the two crystals been their only source, with pure elements left over, the same cells would give 1.09 J/m², or less if those elements reacted in turn", "the calculated gap is 0.2 to 0.4 eV narrower than the measured one"]}, "run_times": ["structure search with the learned potential PET-MAD, 4 runs (74 to 132 atoms): 386 to 891 s each on 16 vCPUs (AMD EPYC).", "r²SCAN relaxation in our DFT code, 4 runs (74 to 132 atoms): 57 to 254 s each on 16 vCPUs (AMD EPYC).", "r²SCAN single point in our DFT code (91 atoms): 558 s on 16 vCPUs (AMD EPYC).", "r²SCAN single point in our DFT code, 3 runs (74 to 132 atoms): 85 to 159 s each on 16 vCPUs (AMD EPYC)."]}